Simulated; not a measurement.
{"series": "Hf(CH3O)* + H* → Hf* + CH3OH*, on the clean faces of conductors", "what_changes": "the face", "about": "These values are gathered from the members' own records, and the series may have further members that aren't given here. A pair of members is compared in the methods that have both. The methods disagree on it if two put it in opposite orders, each by more than any stated margin, and it's otherwise too close to tell if one is within that margin. Signs are counted likewise. A percentage is null where the mean size is within the margin. Agreement between methods doesn't show that they're right.", "quantities": [{"quantity": "the reaction's energy, in eV", "methods_and_checks": ["Plane-wave PAW DFT. rev-vdW-DF2 made the structures and vibrations, from starts that learned potentials proposed, and r²SCAN+rVV10, optB88-vdW and RPBE are single points on those structures. optB88-vdW is close kin to rev-vdW-DF2, so their agreement shows little, and RPBE has no dispersion, so it binds large fragments too weakly. A star marks what is adsorbed. Each fragment is alone in its cell on a clean face, where a film that grows is crowded and rough. Energies are electronic, with no zero-point energy unless they say so. Against 9 binding energies of H, O and small molecules on Ru, Rh and Ir, derived from measurements, the mean absolute error was 0.33 eV (29% of the mean size) in rev-vdW-DF2, 0.49 (43%) in r²SCAN+rVV10, 0.33 (29%) in optB88-vdW and 0.29 (25%) in RPBE. In rev-vdW-DF2, all of them were too strong. RPBE's error is mostly that of NH₃ and two alkanes, which it binds too weakly or not at all. In rev-vdW-DF2, 7 differences between them of over 0.2 eV (0.61 on average) were 25% off, and 100% had the right sign. So rev-vdW-DF2 missed our pass mark (0.2 eV and 25%, with differences under 50% off and 85% right in sign). Trends between faces are barely tested. No measured case had a halogen, a precursor or a large ligand, or was on Mo or a compound. In all 26 whole reactions that were checked against tabulated enthalpies (of metal halides, carbonyls and RuO₄), all four methods put the way from the gaseous precursor to the film too far uphill, by a mean 1.6 to 1.9 eV a molecule (47% to 57% of the mean size). Their spread doesn't show this error, and how it's shared among the steps is unknown."], "members": [{"member": "HfN(100)", "rev-vdW-DF2": 2.2, "r²SCAN+rVV10": 2.49, "optB88-vdW": 2.33, "RPBE": 2.2}, {"member": "HfSi(210)", "rev-vdW-DF2": 1.6, "r²SCAN+rVV10": 1.7, "optB88-vdW": 1.63, "RPBE": 1.42}], "agreement": {"margin": 0.05, "all methods but RPBE": {"on_each_member's_sign": {"agree": 2, "disagree": 0}, "on_each_pair's_order": {"agree": 1, "disagree": 0}}, "all methods": {"on_each_member's_sign": {"agree": 2, "disagree": 0}, "on_each_pair's_order": {"agree": 1, "disagree": 0}}, "r²SCAN+rVV10 against rev-vdW-DF2": {"on_each_member's_sign": {"agree": 2, "disagree": 0}, "on_each_pair's_order": {"agree": 1, "disagree": 0}, "mean_difference": 0.195, "mean_absolute_difference_as_percent_of_the_mean_size": 10.3, "mean_absolute_difference_in_changes_between_members_as_percent_of_their_mean_size": 31.7}, "optB88-vdW against rev-vdW-DF2": {"on_each_member's_sign": {"agree": 2, "disagree": 0}, "on_each_pair's_order": {"agree": 1, "disagree": 0}, "mean_difference": 0.08, "mean_absolute_difference_as_percent_of_the_mean_size": 4.2, "mean_absolute_difference_in_changes_between_members_as_percent_of_their_mean_size": 16.7}, "RPBE against rev-vdW-DF2": {"on_each_member's_sign": {"agree": 2, "disagree": 0}, "on_each_pair's_order": {"agree": 1, "disagree": 0}, "mean_difference": -0.09, "mean_absolute_difference_as_percent_of_the_mean_size": 4.7, "mean_absolute_difference_in_changes_between_members_as_percent_of_their_mean_size": 30.0}}}, {"quantity": "the barrier, as the rise from the reactants to the highest of them, the top and the products, in eV", "methods_and_checks": ["Plane-wave PAW DFT. rev-vdW-DF2 made the structures and vibrations, from starts that learned potentials proposed, and r²SCAN+rVV10, optB88-vdW and RPBE are single points on those structures. optB88-vdW is close kin to rev-vdW-DF2, so their agreement shows little, and RPBE has no dispersion, so it binds large fragments too weakly. A star marks what is adsorbed. Each fragment is alone in its cell on a clean face, where a film that grows is crowded and rough. Energies are electronic, with no zero-point energy unless they say so. Against 15 barriers of small molecules on Ru, Rh, Ir and NiAl, derived from measurements (three are those of functionals that match molecular beams, one of them RPBE), the mean absolute error was 0.41 eV (46% of the mean size) in rev-vdW-DF2, 0.50 (55%) in r²SCAN+rVV10, 0.35 (39%) in optB88-vdW and 0.16 (18%) in RPBE. On average rev-vdW-DF2 put the 7 from the gas 0.56 eV (77%) too low, the 5 splittings on the surface 0.29 eV (31%) too low and the 3 recombinations 0.28 eV (22%) too high. In rev-vdW-DF2, 29 differences between them of over 0.2 eV (0.87 on average) were 58% off, and 86% had the right sign. So rev-vdW-DF2 missed our pass mark (0.2 eV and 25%, with differences under 50% off and 85% right in sign). RPBE met it. Trends between faces are barely tested. No measured case had a halogen, a precursor or a large ligand, or was on Mo or a silicide. In all 26 whole reactions that were checked against tabulated enthalpies (of metal halides, carbonyls and RuO₄), all four methods put the way from the gaseous precursor to the film too far uphill, by a mean 1.6 to 1.9 eV a molecule (47% to 57% of the mean size). Their spread doesn't show this error, and how it's shared among the steps is unknown."], "members": [{"member": "HfN(100)", "rev-vdW-DF2": 2.58, "r²SCAN+rVV10": 2.85, "optB88-vdW": 2.71, "RPBE": 2.76}, {"member": "HfSi(210)", "r²SCAN+rVV10": 2.52, "optB88-vdW": 2.39, "RPBE": 2.02}]}]}